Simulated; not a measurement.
{"formula": "Rb2Cd2BiAs", "space_group": "P4mm", "property": "relaxed structure and formation energy", "method": {"name": "r²SCAN+rVV10", "program": "dft"}, "notes": ["A learned potential took the relaxation's first steps, and DFT finished it. No distortion of lower symmetry was looked for, except any that an order of spins or orbitals brings, so the crystal may be unstable against one.", "The hull is built from a list of measured and predicted phases of these elements, in the same method. Most of those were relaxed by a learned potential and then loosely by DFT, which in a few left the potential's cell as it was.", "Without spin–orbit coupling, which lowers free atoms of Tl, Pb, Bi and Po, the cohesive energy is too high.", "A label such as Rb1 counts that element's sites, in the structure's order.", "The formation energy is relative to bcc Rb, hcp Cd, rhombohedral Bi and grey As.", "Our list of phases has no other structure of this formula, so none was compared.", "Without spin–orbit coupling, the gap in r²SCAN+rVV10 of a compound of Pb, Bi or Po can be far wider than the real one, as it is in PbTe and Bi₂Te₃.", "With spin–orbit coupling a gap in r²SCAN+rVV10 is usually too narrow, so it needn't be nearer the real one than the gap without."], "caution": "Some of these results are doubtful; see the notes after them.", "structure": {"cell": {"a": 4.771, "c": 8.431}, "sites": [["Rb", "1a", 0, 0, 0], ["Rb", "1b", 0.5, 0.5, 0.303], ["Cd", "2c", 0.5, 0, 0.6727], ["Bi", "1a", 0, 0, 0.4578], ["As", "1b", 0.5, 0.5, 0.8584]], "relaxed_in": "r²SCAN+rVV10", "before_relaxation": {"source": "a calculated one from the Open Quantum Materials Database", "space_group": "P4mm", "cell": {"a": 4.82, "c": 8.504}, "sites": [["Rb", "1a", 0, 0, 0], ["Rb", "1b", 0.5, 0.5, 0.3031], ["Cd", "2c", 0.5, 0, 0.6721], ["Bi", "1a", 0, 0, 0.4531], ["As", "1b", 0.5, 0.5, 0.8619]]}}, "values": {"formation_energy_eV_per_atom": -0.46, "energy_above_hull_meV_per_atom": 22, "cohesive_energy_eV_per_atom": 2.11, "band_gap_eV": 0.16, "gap_is_direct": false, "least_direct_gap_eV": 0.22, "density_g_per_cm3": 5.88, "volume_Å3_per_atom": 31.99, "magnetic_order": "none", "formation_energy_with_spin_orbit_eV_per_atom": -0.454, "band_gap_with_spin_orbit_eV": 0.0, "states_at_fermi_level_with_spin_orbit_per_eV_per_atom": null, "dimensions_of_bonding": 3, "is_polar": true, "nearest_neighbours_Å": {"Cd–As": 2.85, "Cd–Bi": 3.0, "Rb–As": 3.58, "Rb–Bi": 3.62}, "neighbours": {"Rb1": "4 As at 3.58 Å, 4 Cd at 3.65 Å, 1 Bi at 3.86 Å and 4 Rb at 4.23 Å [1 more Bi at 4.57 Å]", "Rb2": "4 Bi at 3.62 Å, 1 As at 3.75 Å, 4 Cd at 3.93 Å and 4 Rb at 4.23 Å", "Cd": "2 As at 2.85 Å, 2 Bi at 3.00 Å, 4 Cd at 3.37 Å and 4 Rb (2 at 3.65 and 2 at 3.93 Å)", "Bi": "4 Cd at 3.00 Å and 5 Rb (4 at 3.62 and 1 at 3.86 Å) [1 more Rb at 4.57 Å]", "As": "4 Cd at 2.85 Å and 5 Rb (4 at 3.58 and 1 at 3.75 Å)"}, "lowest_mixture_of_other_formulas": [{"formula": "RbCdAs", "space_group": "P4/nmm", "share_of_atoms": 0.5, "formation_energy_eV_per_atom": -0.542, "structure_is_by_analogy": true}, {"formula": "RbCdBi", "space_group": "P4/nmm", "share_of_atoms": 0.5, "formation_energy_eV_per_atom": -0.422, "structure_is_from": "OQMD"}], "energy_above_that_mixture_meV_per_atom": 22}, "notes_on_the_results": {"notes": ["The values with spin–orbit coupling rest on a further run, with no atom moved. All the others leave it out. Its states at the Fermi level have no value with spin–orbit coupling, since the mesh of k-points doesn't resolve so few.", "With a gap as narrow as this crystal's, r²SCAN+rVV10 can put the wrong valley lowest, as it does in Ge.", "No moments survive from a start with parallel spins.", "The band gap is indirect, from Z to Γ. The least direct gap lies at Γ.", "With spin–orbit coupling it has no gap, as the valence and conduction bands touch."], "on_the_method": {"known_error": "On compounds with a large volume per atom in our tests, it missed measured formation enthalpies by 0.06 eV per atom and volumes by 1.7% on average. Its competing phases and elements may have used any of our builds. Put on one zero, their energies agreed within 0.13 meV per atom in nine of ten, but about one magnetic run in fifty ended in another state."}}, "run_times": {"relaxation_and_ground_state": ["The learned potential PET-MAD, first guess at the structure, which DFT may not use (6 atoms): 12 s on 4 vCPUs (AMD EPYC).", "r²SCAN+rVV10 single point, 6 runs (6 atoms): from 6 s (64 k-points) to 18 s (64 k-points, spin-polarised, light settings) on 4 vCPUs (Intel Xeon), summing to 73 s.", "r²SCAN+rVV10 relaxation (6 atoms, 192 k-points, 6 steps): 24 s on 4 vCPUs (Intel Xeon).", "r²SCAN+rVV10 single point with band energies, 4 runs (6 atoms, 128 k-points): from 9 s (bands at 8 k-points) to 20 s (bands at 12 k-points) on 4 vCPUs (Intel Xeon), summing to 63 s.", "r²SCAN+rVV10+SOC single point with band energies (6 atoms, 64 k-points, bands at 11 k-points): 16 s on 4 vCPUs (Intel Xeon).", "r²SCAN+rVV10+SOC single point with density of states (6 atoms, 108 k-points, 864-point k-mesh for the density of states): 96 s on 16 vCPUs (Intel Xeon).", "Together these used 38 vCPU-minutes."]}}